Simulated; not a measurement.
{"property": "core-level binding energies and their shifts (XPS)", "surface": "α-cristobalite SiO₂(101) with 2.4 OSiMe₃ and 2.4 OH per nm²", "species": "ZrCl4 (zirconium tetrachloride), adsorbed whole. Its Zr is bonded to 1 O of the surface. It accepts 2 hydrogen bonds.", "structure_from": "r²SCAN+rVV10 in our DFT code relaxed it, after a search with a learned potential. It's the lowest structure found in which the adsorbate stays whole, and its reactions, which may lead lower, weren't searched for. In that functional it lies at -0.99 eV from the clean slab and the free adsorbate.", "series": ["Core levels after adsorption of compounds of Zr on α-cristobalite SiO₂(101) with 2.4 OSiMe₃ and 2.4 OH per nm², changing the ligands", "Core levels after adsorption of the compounds MCl4 on α-cristobalite SiO₂(101) with 2.4 OSiMe₃ and 2.4 OH per nm², changing the central atom M", "Core levels after adsorption of ZrCl4 on the metals, nitrides and oxides that meet in selective deposition, changing the surface", "Core levels after adsorption of ZrCl4 on α-cristobalite SiO₂(101), changing how the surface is ended"], "slab": "The slab was cut from the bulk crystal, with two sheets of tetrahedra. Its lowest layers are held at the bulk's places, and their cut bonds are capped with H. Its top was annealed with the learned potential PET-MAD-S 1.6, and r²SCAN+rVV10 then chose among several forms. SiMe₃ took the place of H in half of the silanols. Here its cell has 64 O, 36 Si, 48 H, 12 C, Zr and 4 Cl in all, on 1.63 nm², which makes 0.61 of the added species per nm². The groups are crowded, and this is one of several ways to place them.", "definition": "A binding energy is the energy that takes one electron out of that atom's core shell, with the other electrons relaxed and the nuclei held, as in the main line of an X-ray photoelectron spectrum (XPS). It counts from the clean face's vacuum level, with the substrate's own lines held where they are on the clean face, as spectra are aligned in practice. A measured spectrum counts from the sample's Fermi level, and so lies several eV lower, so it's the distances between the lines here, the substrate's included, that compare with one. A shift is this line less the other, so that a positive one is a higher binding energy. Its initial-state part is the change in the depth of the shell's Kohn–Sham level without a hole, and its final-state part is the rest, which is negative where the hole is better screened. Satellites, multiplets and vibrations are left out.", "method": "Plane-wave PAW DFT in VASP 6.6.1, in r²SCAN, HSE06 and PBEsol, all on that one structure, with a cutoff of 450 eV, real-space projectors, Gaussian smearing of 0.05 eV, the Γ point, and the Coulomb kernel cut off across the vacuum. The PAW files are O, Si_GW, H, C, Zr_sv and Cl_GW. Each energy is the difference of two self-consistent total energies, with and without the hole (ΔSCF). The hole is spherical and has no spin, and the rest of the core is frozen. The runs have no spin. The electron leaves the slab. Our own classical correction turns the thin slab, with a hole in every cell, into a thick solid with one hole. It treats the hole as a charge in a layered dielectric (after Komsa and Pasquarello, Phys. Rev. Lett. 110, 095505, 2013), whose permittivity is the slab's own answer to a field in r²SCAN. With a hole the bands' fillings are held, with few or no empty bands, so VASP's warnings of too few bands and of their order are expected. The energy is minimised until a step gains under 3 meV, or for at most 16 steps (twice, if those still gain over 30), in PBEsol from the ground state's orbitals, and then in each other functional from the last one's. That aims at the state which grows out of the ground state, though where the hole pulls an empty level down, electrons can drift into it. Charges are Bader's, from critic2, and count the hole's own. They're only a rough guide to a shift, since a hole makes its atom's basin swell, and the border between two atoms of one element moves easily. So a species' gain of Bader electrons overstates what the hole draws from the slab, most of all where its atom is bonded to the surface. A bond here is a distance within about 0.4 Å of the sum of two covalent radii.", "scale": "The calculation gives only differences, so each functional is made to match one measured line of each element, which no shift depends on: Zr 3d5/2 at 178.8 eV from the Fermi level in zirconium (as given by the X-Ray Data Booklet), with HSE06 made to match r²SCAN on ZrCl4 gas instead; Cl 2p3/2 at 207.39 eV in HCl gas (as given by Beach, 1985); O 1s at 539.9 eV in H2O gas (as given by Ozaki et al., 2016); Si 2p3/2 at 107.1 eV in SiH4 gas (our estimate from the 107.3 eV that Ozaki et al., 2016 give for Si 2p, which we take for the doublet's centre). ", "known_errors": "Our lab check was on OH, water and small molecules on oxides, half of them on TiO₂. r²SCAN missed 14 measured shifts between two lines of one element in one sample by 0.30 eV on average, or 11% of their mean size (HSE06 by 0.31 eV and PBEsol by 0.29 eV), and by 1.1 at most, and had the right sign in 14 of the 14 of 0.2 eV or more. It missed 4 distances between lines of unlike elements by 0.34 eV on average, or 0.16% (HSE06 by 0.26 eV and PBEsol by 0.53 eV), and by 0.5 at most. That met our own marks. It had no case like this one, with such a species on this sort of substrate, so these values' errors may be larger. A transition metal's own line in a compound is less sure: r²SCAN missed 6 measured shifts of Ti, Cr, Fe and Co between gases by 0.45 eV on average, or 18% (HSE06 by 0.30 eV). The scale of Zr is set in a metallic crystal, and carries over to other materials less well. On such scales r²SCAN's binding energies of gases were off from measurements by -0.1 to +0.1 eV for Sn, -1.2 to -0.3 eV for Ti, -1.1 to -0.3 eV for Cr, +0.3 to +0.4 eV for Fe and +0.2 to +0.9 eV for Co (at most 0.3%), and no other element was tested. A distance between such a line and another element's has that error too, and shifts between like compounds should be surer. On the molecules by which we chose the PAW files, r²SCAN's shifts differed on average from those of all-electron PySCF, whose whole core relaxes, by 0.05 eV for Zr (2%; 4 molecules; 0.05 eV in the final-state part alone), 0.09 eV for Cl (3%; 7 molecules; 0.03 eV in the final-state part alone), 0.03 eV for O (2%; 8 molecules; 0.05 eV in the final-state part alone) and 0.18 eV for Si (7%; 6 molecules; 0.11 eV in the final-state part alone). In tests on a few insulators and semiconductors, a line moved by 0.03 eV on average and 0.16 at most with the holes twice as far apart, at the same coverage (21 holes, in PBEsol); by 0.03 eV on average and 0.10 at most with a thicker slab (9 holes, in PBEsol); by 0.01 eV on average and 0.08 at most with a finer k-mesh (15 holes, in PBEsol); by 0.03 eV on average and 0.13 at most with a cutoff of 600 eV and exact projectors (9 holes, in r²SCAN). Between our thin slabs of one compound, the distance of the substrate's own lines from each other varies by up to about 0.4 eV (0.7 in SrTiO₃). No shift of a surface species from a free molecule was checked against measurements, and such a one also has the error of the face's vacuum level. The lines are for this coverage, and include the field of the species in the other cells. In three PBEsol tests outside metals, a quarter of the coverage moved a line by 0.14 to 0.37 eV, or 14 to 27% of the species' change to the vacuum level. A line also depends on its structure: bonds 0.02 Å shorter moved one molecule's Hf 4f by 0.22 eV.", "substrate": {"about": "Its own lines are of a hole on one atom near the clean slab's middle, which is only 7 Å under its outermost atoms, moved by their initial-state shifts to the mean of that element's atoms there.", "binding_energy_eV": {"Si 2p3/2": {"r²SCAN": 107.84, "HSE06": 107.87, "PBEsol": 107.58}, "O 1s": {"r²SCAN": 537.27, "HSE06": 537.23, "PBEsol": 537.22}}, "electronic_permittivity_in_the_slab's_middle_in_r²SCAN": 2.2, "change_of_the_vacuum_level_from_the_clean_face's_in_r²SCAN_eV": 0.46}, "lines": [{"line": "Zr 3d5/2", "atom": "Zr1", "which_is": "Zr in ZrCl4, bonded to 4 Cl, and to O of the surface", "atoms_like_it_with_itself": 1, "bond_lengths_ang": {"Cl": [2.32, 2.34, 2.38, 2.42], "surface O": [2.31]}, "height_over_the_clean_face's_outermost_heavy_atom_ang": -1.3, "binding_energy_eV": {"r²SCAN": 187.87, "HSE06": 187.89, "PBEsol": 187.39}, "shifts": [{"from": "free ZrCl4's Zr bonded to 4 Cl", "eV": {"r²SCAN": -1.48, "HSE06": -1.46, "PBEsol": -1.56}, "initial-state_part_in_r²SCAN_eV": -0.51, "final-state_part_in_r²SCAN_eV": -0.97}], "in_r²SCAN": {"bader_charge_without_and_with_the_hole_e": [2.39, 2.32], "species'_gain_of_bader_electrons_with_the_hole": 0.21, "correction_for_the_hole's_images_already_included_eV": 2.17}}, {"line": "Cl 2p3/2", "atom": "Cl2", "which_is": "Cl in ZrCl4, bonded to Zr", "atoms_like_it_with_itself": 4, "bond_lengths_ang": {"Zr": [2.42]}, "hydrogen_bonds": ["accepted from O, 2.52 Å from the H"], "height_over_the_clean_face's_outermost_heavy_atom_ang": -1.3, "binding_energy_eV": {"r²SCAN": 204.04, "HSE06": 204.04, "PBEsol": 204.02}, "shifts": [{"from": "free ZrCl4's Cl bonded to Zr", "eV": {"r²SCAN": -1.96, "HSE06": -1.98, "PBEsol": -1.99}, "initial-state_part_in_r²SCAN_eV": -1.04, "final-state_part_in_r²SCAN_eV": -0.92}], "in_r²SCAN": {"bader_charge_without_and_with_the_hole_e": [-0.65, 0.05], "species'_gain_of_bader_electrons_with_the_hole": 0.13, "range_of_the_like_atoms'_initial-state_shifts_from_this_one_eV": [-0.01, 0.36], "correction_for_the_hole's_images_already_included_eV": 2.16}}, {"line": "O 1s", "atom": "O3", "which_is": "surface O bonded to H and Si, and to Zr of the species", "atoms_like_it_with_itself": 1, "bond_lengths_ang": {"H": [0.97], "Si": [1.68], "species Zr": [2.31]}, "height_over_the_clean_face's_outermost_heavy_atom_ang": -3.4, "binding_energy_eV": {"r²SCAN": 538.83, "HSE06": 538.84, "PBEsol": 538.67}, "shifts": [{"from": "the substrate's own line", "eV": {"r²SCAN": 1.57, "HSE06": 1.61, "PBEsol": 1.44}, "initial-state_part_in_r²SCAN_eV": 1.66, "final-state_part_in_r²SCAN_eV": -0.09}], "in_r²SCAN": {"bader_charge_without_and_with_the_hole_e": [-1.47, -0.92], "correction_for_the_hole's_images_already_included_eV": 2.09}}], "agreement_of_the_functionals": {"shifts_whose_sign_they_agree_on": 3, "shifts_whose_sign_they_disagree_on": 0, "their_mean_span": "0.10 eV, or 6% of the shifts' mean size"}, "clean_face's_top_atoms'_binding_energies_in_r²SCAN_eV": ["O bonded to H and Si, 3.3 Å deep: 537.76", "O bonded to 2 Si, 2.7 Å deep: 536.72"], "structure": {"about": "In Å, with z along the outward normal. The atoms with lines are numbered, and the rest of the species and the slab's nearest atoms follow.", "cell_ang": [[12.857, 0.0, 0.0], [-2.052, 12.692, 0.0], [0.0, 0.0, 23.0]], "atoms": ["Zr1 0.00 0.00 0.00", "Cl2 -1.25 2.07 0.00", "O3 0.39 0.82 -2.12", "Cl -0.24 -0.33 2.31", "Cl -1.36 -1.64 -0.91", "Cl 2.17 -0.98 -0.16", "H -0.01 1.71 -2.15", "Si 0.52 0.11 -3.64", "H 3.66 -1.82 -1.77", "H -2.89 3.43 -1.35", "O 1.32 1.15 -4.56", "O 1.31 -1.26 -3.44", "H 2.00 1.60 0.70", "O -0.95 -0.17 -4.21", "H -3.10 -1.31 1.18", "H -0.48 -3.48 1.19", "H 1.71 2.89 -0.52", "H 5.12 -0.76 -0.19", "H -3.93 1.01 -0.94", "H -3.61 -3.54 -0.18", "H 0.16 4.31 1.64", "O -3.32 -0.55 -3.12", "O 0.86 3.58 -3.71", "O 4.31 -2.46 -2.08", "O -2.35 1.89 -3.51", "Si 1.96 2.64 -4.46", "H -1.26 5.22 1.17", "H 2.32 -4.33 0.02", "H 4.34 0.72 1.75", "O -1.26 -4.99 -1.42"]}, "run_times": ["the ground state of a slab in VASP, in PBEsol and then r²SCAN and then HSE06, with its answer to a field (165 atoms): 2,223 s on 16 vCPUs (AMD EPYC).", "a core hole of a slab in VASP, in PBEsol and then r²SCAN and then HSE06, 3 runs (165 atoms): 873 to 991 s each on 16 vCPUs (AMD EPYC, Intel Xeon)."]}